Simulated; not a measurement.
{"material": "amorphous SiO₂/largely crystalline HfO₂ with an oxide layer of 75% Ba and 25% Mg", "family": "dipole layers between amorphous silica and largely crystalline hafnia", "design": {"dopant": "Ba", "codopant": "Mg", "share": 25}, "added_cations_1e14_per_cm2": {"Ba": 5.44, "Mg": 1.81}, "method": "Learned potentials made this structure. NEP89 quenched the two films, and PET-MAD relaxed them, and then, with every mass set to 25 u, melted the middle of the stack at 5000 K, held it at 3200 K for 4.5 ps, cooled it to 1400 K in 9 ps and then to 100 K, and relaxed it. r²SCAN at 500 eV (PAW, Γ point, dipole correction) then relaxed it for up to 12 steps, towards 0.12 eV/Å. Atoms tagged 0 stayed where the potentials put them, and those tagged 2 moved as one body. The undoped stacks' and crystalline oxides' values were calculated beforehand in the DFT code, with the same PAW files. A threshold shift is the vacuum step of a blank, which is the same stack with a layer of HfO₂, less this stack's.", "check_against_measurements": "This method missed its check: for six elements, differences between mean shifts were 0.32 V off, where 0.25 was allowed and predicting no change gives 0.44. That supports a large change's direction, and not its size. The other quantities are unchecked. No measured shift was compared for Ba.", "limits": "There is no silicon channel, gate metal or fixed charge, and the layer was put at the interface by hand. The potentials have no explicit long-range electrostatics. PET-MAD's energies favour large dipoles more than r²SCAN's do, so it probably exaggerates differences between layers. The slab's free faces can set its gap. The melt's height is fixed by an assumed volume for each oxide, which the added thickness mostly repeats.", "note": "This is one small glass. Its step scatters from glass to glass by 0.6 to 1.2 V, depending on the layer, so only the mean of many is a prediction. A state's shares are as the DFT code divides it among the atoms, and another division would give other shares.", "zero_of_the_shifts": "The blank only adds HfO₂ to HfO₂, which should shift nothing, yet its vacuum step lies 0.26 ± 0.05 V from that of the stack with no layer, for an unknown cause. So the zero of these shifts is unsure by about that much, and those from the blank were mostly more negative than the measured ones.", "threshold_shift_of_all_cells_V": {"mean": -1.314, "standard_error": 0.082, "cells": 126, "mean_from_the_stack_with_no_layer": -1.048}, "r2SCAN": {"vacuum_step_hafnia_less_silica_eV": -0.688, "slab_gap_eV": 3.13, "highest_filled_state_shares": {"Si": 0.03, "O": 0.94, "Hf": 0.01, "Ba": 0.02, "Mg": 0.0}, "lowest_empty_state_shares": {"Si": 0.47, "O": 0.51, "Hf": 0.0, "Ba": 0.02, "Mg": 0.0}, "threshold_shift_V": -0.717, "largest_force_left_eV_per_angstrom": 0.061, "dopants": {"Ba": {"effective_coordination_number": 5.87, "oxygen_bond_angstrom": 2.76, "share_of_its_oxygens_on_Si": 0.72, "share_of_its_oxygens_on_Hf": 0.47}, "Mg": {"effective_coordination_number": 4.45, "oxygen_bond_angstrom": 2.029, "share_of_its_oxygens_on_Si": 0.11, "share_of_its_oxygens_on_Hf": 0.89}}, "Si_O_Si_bridges": 38, "oxygens_on_one_Si": 18, "O_O_bonds": 0}, "structure_from_the_learned_potentials": {"cell_angstrom": [10.5, 10.5, 29.0], "elements": "Si O Si O O Si Si O Si O O O O Si O Si O O O O Si O Si O O Si Si Si O O O O Si O O Si O O O Si O O O Si O Si O O O O O O O Si Si O O O O O O O Si Si Si O Si O O Si O O O Hf O O O Hf Hf O Hf O O O O O O O O O O Hf O O O Hf O O O Hf O O O O O Hf O O O Hf O Hf O Hf Hf O Hf O O O O O Hf Hf O Hf Hf O O O Hf O Hf Hf O O Hf O O O Hf O Hf Hf Ba O O Ba O O O Ba Ba O O O Ba Ba Mg Mg", "tags": "0000110001101111111110100001111010101101010011010100110011100000000011001221112122121221222111111121221122212212212212111222111122122112212221111111111111111111", "positions_angstrom": [[4.75, 7.036, 8.564], [2.42, 5.132, 5.818], [0.911, 1.338, 6.083], [9.968, 1.146, 5.314], [7.822, 0.049, 11.625], [8.013, 6.361, 8.933], [4.015, 5.354, 6.196], [6.361, 6.863, 8.774], [9.177, 10.267, 5.747], [1.465, 8.897, 9.742], [8.412, 8.496, 13.129], [8.077, 5.046, 7.917], [9.484, 4.58, 12.469], [3.257, 5.298, 14.853], [8.116, 5.687, 10.483], [9.957, 8.355, 12.693], [2.708, 4.241, 10.312], [10.153, 7.006, 11.774], [2.049, 8.001, 16.236], [2.972, 8.81, 13.83], [1.628, 4.831, 9.319], [4.184, 5.686, 7.805], [1.936, 7.91, 14.614], [8.884, 2.545, 8.029], [4.571, 6.675, 5.408], [6.017, 2.934, 6.171], [1.333, 4.062, 6.412], [7.455, 9.872, 13.124], [0.369, 8.237, 14.066], [3.418, 4.421, 13.466], [4.634, 6.049, 15.185], [9.097, 10.41, 7.387], [4.46, 1.812, 16.213], [2.568, 8.235, 5.427], [2.025, 6.292, 14.35], [8.727, 3.839, 7.056], [10.333, 9.84, 12.006], [5.352, 0.869, 9.924], [7.56, 3.459, 5.966], [9.619, 5.56, 11.163], [10.188, 4.301, 6.419], [5.928, 9.47, 13.186], [1.618, 2.688, 5.577], [0.97, 7.788, 8.78], [1.672, 6.353, 8.819], [9.331, 0.511, 11.404], [4.386, 8.223, 7.504], [9.685, 1.949, 12.103], [6.209, 0.022, 7.423], [9.71, 0.784, 9.833], [0.701, 8.116, 7.245], [10.209, 9.089, 5.227], [0.151, 4.776, 10.128], [9.02, 3.134, 13.109], [6.171, 10.5, 5.793], [0.667, 1.459, 7.683], [9.362, 7.258, 8.876], [2.597, 4.424, 16.066], [4.227, 7.17, 10.055], [5.818, 1.536, 5.332], [7.659, 10.104, 5.217], [1.819, 3.884, 7.934], [4.148, 8.184, 5.881], [5.887, 1.155, 8.533], [1.2, 8.951, 5.941], [4.926, 4.071, 5.779], [9.696, 1.158, 8.273], [5.078, 9.391, 5.292], [4.387, 2.618, 14.831], [3.45, 2.753, 13.499], [1.77, 10.483, 5.953], [5.759, 2.565, 7.742], [3.643, 6.083, 18.088], [4.22, 2.446, 23.358], [0.219, 9.45, 21.77], [6.494, 9.455, 18.064], [3.797, 9.318, 18.08], [5.241, 9.441, 19.64], [6.886, 7.696, 22.256], [1.269, 9.692, 18.113], [4.222, 5.945, 23.357], [3.076, 0.697, 23.78], [1.472, 0.719, 20.156], [5.518, 7.695, 23.728], [7.594, 4.14, 16.322], [0.222, 5.948, 21.77], [5.47, 9.449, 21.772], [7.343, 7.352, 16.192], [0.267, 4.196, 23.725], [7.996, 2.446, 21.967], [7.998, 5.947, 21.965], [2.694, 4.246, 18.112], [6.556, 7.653, 20.05], [4.204, 2.626, 17.644], [6.296, 5.831, 18.089], [5.031, 5.996, 19.687], [6.598, 4.276, 20.16], [6.911, 2.448, 18.379], [8.326, 4.196, 23.778], [0.035, 5.754, 19.598], [5.467, 2.448, 21.771], [3.078, 7.697, 23.779], [9.442, 0.866, 19.541], [1.075, 7.652, 19.917], [0.216, 2.445, 21.767], [9.471, 2.445, 23.355], [3.075, 4.197, 23.783], [9.432, 3.893, 19.38], [5.517, 4.195, 23.727], [9.474, 9.445, 23.358], [4.128, 0.788, 19.664], [9.471, 5.945, 23.355], [0.27, 0.697, 23.727], [7.689, 4.288, 18.39], [1.634, 4.197, 22.254], [2.748, 9.447, 21.968], [2.697, 0.622, 18.286], [5.47, 5.946, 21.77], [6.576, 0.63, 20.178], [9.087, 8.847, 18.623], [1.403, 4.217, 20.081], [8.328, 0.698, 23.782], [4.222, 9.447, 23.357], [6.884, 0.696, 22.257], [8.851, 1.304, 16.741], [0.005, 9.633, 19.652], [7.57, 7.69, 18.105], [2.007, 2.059, 13.569], [2.745, 2.447, 21.969], [2.749, 5.945, 21.968], [5.393, 2.426, 19.648], [5.518, 0.698, 23.729], [1.634, 0.696, 22.253], [2.485, 7.759, 18.259], [4.088, 4.12, 19.668], [7.996, 9.447, 21.974], [1.636, 7.696, 22.254], [3.949, 7.728, 19.942], [8.327, 7.694, 23.782], [0.269, 7.698, 23.726], [6.884, 4.196, 22.254], [4.118, 2.348, 12.098], [7.681, 2.091, 15.438], [0.217, 2.378, 19.671], [0.521, 0.769, 15.216], [8.022, 0.378, 14.259], [1.136, 5.744, 17.972], [1.888, 1.936, 10.94], [3.236, 0.732, 16.291], [1.501, 2.401, 18.079], [9.671, 2.973, 14.595], [3.989, 9.248, 11.474], [5.036, 4.641, 11.265], [5.944, 1.187, 16.144], [7.456, 3.022, 13.404], [8.921, 6.11, 18.44], [5.118, 8.99, 15.579], [10.209, 5.421, 15.646], [6.314, 5.698, 16.044], [7.815, 0.6, 18.372]]}, "structure_after_r2SCAN": {"cell_angstrom": [10.5, 10.5, 29.0], "elements": "Si O Si O O Si Si O Si O O O O Si O Si O O O O Si O Si O O Si Si Si O O O O Si O O Si O O O Si O O O Si O Si O O O O O O O Si Si O O O O O O O Si Si Si O Si O O Si O O O Hf O O O Hf Hf O Hf O O O O O O O O O O Hf O O O Hf O O O Hf O O O O O Hf O O O Hf O Hf O Hf Hf O Hf O O O O O Hf Hf O Hf Hf O O O Hf O Hf Hf O O Hf O O O Hf O Hf Hf Ba O O Ba O O O Ba Ba O O O Ba Ba Mg Mg", "tags": "0000110001101111111110100001111010101101010011010100110011100000000011001221112122121221222111111121221122212212212212111222111122122112212221111111111111111111", "positions_angstrom": [[4.75, 7.036, 8.564], [2.42, 5.132, 5.818], [0.911, 1.338, 6.083], [9.968, 1.146, 5.314], [7.724, -0.178, 11.398], [7.992, 6.361, 8.927], [4.015, 5.354, 6.196], [6.361, 6.863, 8.774], [9.177, 10.267, 5.747], [1.461, 8.925, 9.714], [8.255, 8.25, 12.894], [8.077, 5.046, 7.917], [9.376, 4.42, 12.388], [2.904, 4.932, 14.554], [8.085, 5.613, 10.434], [9.827, 8.174, 12.56], [2.692, 4.202, 10.287], [10.151, 6.84, 11.674], [1.89, 7.579, 15.984], [2.787, 8.44, 13.588], [1.614, 4.811, 9.319], [4.184, 5.686, 7.805], [1.732, 7.573, 14.378], [8.884, 2.545, 8.029], [4.571, 6.675, 5.408], [6.017, 2.934, 6.171], [1.333, 4.062, 6.412], [7.315, 9.635, 12.879], [0.166, 8.046, 13.968], [3.029, 4.027, 13.194], [4.32, 5.649, 14.822], [9.097, 10.41, 7.387], [4.209, 1.447, 15.931], [2.568, 8.235, 5.427], [1.706, 5.966, 14.045], [8.727, 3.839, 7.056], [10.21, 9.671, 11.934], [5.371, 0.877, 9.926], [7.56, 3.459, 5.966], [9.573, 5.412, 11.096], [10.188, 4.301, 6.419], [5.791, 9.256, 12.98], [1.618, 2.688, 5.577], [0.97, 7.788, 8.78], [1.624, 6.342, 8.85], [9.229, 0.343, 11.314], [4.386, 8.223, 7.504], [9.526, 1.79, 11.995], [6.209, 0.022, 7.423], [9.716, 0.693, 9.79], [0.701, 8.116, 7.245], [10.209, 9.089, 5.227], [0.115, 4.652, 10.063], [8.845, 2.962, 12.964], [6.171, 10.5, 5.793], [0.667, 1.459, 7.683], [9.339, 7.262, 8.876], [2.26, 4.07, 15.774], [4.184, 7.16, 10.031], [5.818, 1.536, 5.332], [7.659, 10.104, 5.217], [1.819, 3.884, 7.934], [4.148, 8.184, 5.881], [5.887, 1.155, 8.533], [1.2, 8.951, 5.941], [4.926, 4.071, 5.779], [9.696, 1.158, 8.273], [5.078, 9.391, 5.292], [4.135, 2.309, 14.584], [3.197, 2.378, 13.252], [1.77, 10.483, 5.953], [5.759, 2.565, 7.742], [3.342, 5.658, 17.784], [3.861, 2.03, 23.029], [-0.139, 9.034, 21.44], [6.188, 9.05, 17.736], [3.495, 8.915, 17.788], [4.928, 9.044, 19.317], [6.527, 7.28, 21.926], [0.956, 9.26, 17.786], [3.864, 5.529, 23.028], [2.718, 0.281, 23.45], [1.146, 0.301, 19.818], [5.16, 7.278, 23.398], [7.255, 3.786, 16.033], [-0.137, 5.532, 21.44], [5.112, 9.033, 21.442], [7.086, 6.923, 15.867], [-0.092, 3.78, 23.395], [7.637, 2.03, 21.637], [7.64, 5.53, 21.635], [2.366, 3.84, 17.805], [6.23, 7.251, 19.722], [3.936, 2.284, 17.333], [5.974, 5.446, 17.766], [4.71, 5.578, 19.367], [6.261, 3.887, 19.832], [6.585, 2.063, 18.072], [7.968, 3.78, 23.448], [-0.287, 5.337, 19.286], [5.109, 2.031, 21.442], [2.72, 7.281, 23.45], [9.12, 0.435, 19.233], [0.748, 7.24, 19.627], [-0.142, 2.029, 21.438], [9.113, 2.029, 23.025], [2.717, 3.781, 23.453], [9.121, 3.477, 19.028], [5.159, 3.779, 23.398], [9.116, 9.029, 23.028], [3.803, 0.398, 19.332], [9.112, 5.529, 23.025], [-0.089, 0.281, 23.397], [7.369, 3.897, 18.087], [1.276, 3.78, 21.924], [2.39, 9.031, 21.638], [2.379, 0.186, 17.964], [5.112, 5.53, 21.441], [6.244, 0.217, 19.842], [8.796, 8.42, 18.262], [1.064, 3.791, 19.748], [7.97, 0.282, 23.453], [3.863, 9.03, 23.027], [6.526, 0.28, 21.927], [8.575, 1.028, 16.514], [-0.314, 9.209, 19.32], [7.252, 7.29, 17.785], [1.802, 1.6, 13.271], [2.387, 2.031, 21.64], [2.39, 5.529, 21.638], [5.052, 2.037, 19.319], [5.16, 0.282, 23.4], [1.276, 0.28, 21.923], [2.194, 7.33, 17.999], [3.745, 3.714, 19.377], [7.638, 9.031, 21.644], [1.278, 7.28, 21.924], [3.622, 7.314, 19.635], [7.969, 7.278, 23.452], [-0.09, 7.282, 23.396], [6.526, 3.78, 21.924], [3.943, 2.032, 11.881], [7.427, 1.8, 15.196], [-0.112, 1.952, 19.325], [0.239, 0.464, 14.959], [7.914, 0.154, 13.986], [0.824, 5.376, 17.677], [1.741, 1.845, 10.641], [2.999, 0.355, 15.992], [1.197, 1.976, 17.744], [9.433, 2.756, 14.461], [3.809, 9.262, 11.344], [4.966, 4.425, 11.32], [5.694, 0.822, 15.834], [7.263, 2.868, 13.161], [8.595, 5.713, 18.153], [4.857, 8.625, 15.298], [9.812, 5.26, 15.409], [5.978, 5.306, 15.735], [7.488, 0.227, 18.074]]}, "run_times": ["melt and quench of 2 cells with the learned potential PET-MAD, 64 runs (160 atoms): 1,938 to 5,224 s each on 4 vCPUs (AMD EPYC, Intel Xeon).", "r²SCAN relaxation, 127 runs (160 atoms): 118 to 1,087 s each on 16 vCPUs (AMD EPYC, Intel Xeon).", "HSE06 single point, 4 runs (160 atoms): 480 to 941 s each on 16 vCPUs (AMD EPYC, Intel Xeon)."]}